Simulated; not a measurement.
{"step": "CC(O)CHCO* → OCCHCO* + C*", "face": "Ru(10-11)", "about": "Part of a network of reactions for the thermal atomic layer deposition of Ru on itself. The slab was cut from the crystal at rev-vdW-DF2's lattice (a = 2.711, c = 4.276 Å), and is 6.5 Å thick, with its lowest 50% of atoms held. In rev-vdW-DF2 its surface energy is 10% above that of the lowest face that was tried, (0001). In rev-vdW-DF2's tests of this slab with Cl, CO and an adatom, a finer k-mesh than the energies' moved an energy of adsorption by up to 0.02 eV (1.0%), a wider cell (where the site was the same) by 0.008 eV (0.4%), and more held layers by 0.09 eV (4.8%), where the percentages are of those energies' mean size.", "method": "Plane-wave PAW DFT in our DFT code. rev-vdW-DF2 made the structures and vibrations, from starts that learned potentials proposed, and r²SCAN+rVV10, optB88-vdW and RPBE are single points on those structures. optB88-vdW is close kin to rev-vdW-DF2, so their agreement shows little, and RPBE has no dispersion, so it binds large fragments too weakly. A star marks what is adsorbed. Each fragment is alone in its cell on a clean face, where a film that grows is crowded and rough. Energies are electronic, with no zero-point energy unless they say so. The slab is Ru56, with its lowest 28 atoms held, in a cell of 0.93 nm² by 22.5 Å, with a dipole correction. Its k-mesh is 2×2 shifted for structures and 3×3 for energies, which are extrapolated from a Gaussian smearing of 0.2 eV. Each energy had a search for lower electronic states. rev-vdW-DF2's also tested for a magnet, and the other methods have spin only where it found one. Wavenumbers are with the slab held still, so by the reduced mass the stretch of a bond to one of its atoms is too low, by up to about half where that atom is much the lighter. Reactants and products are each at their lowest found, and apart, from runs that aren't among those timed here. Atoms count as bonded within 1.22 times the sum of their covalent radii plus 0.1 Å, and hollows of different stacking aren't told apart.", "search": "The learned potential PET-MAD began 18 scans and 40 guesses with the bonds half made, and refined the lowest, which it also tried at 24 other places. Another learned potential climbed from 32 copies of the lowest tops. DFT tried 2 of the lowest paths, and a lower one may exist. Moves between sites and conformers are taken to be faster than the step. One calculator jumped between all these structures, which is the likely cause of any warning on its trajectory's energy.", "known_errors": ["Against 15 barriers of small molecules on Ru, Rh, Ir and NiAl, derived from measurements (three are those of functionals that match molecular beams, one of them RPBE), the mean absolute error was 0.41 eV (46% of the mean size) in rev-vdW-DF2, 0.50 (55%) in r²SCAN+rVV10, 0.35 (39%) in optB88-vdW and 0.16 (18%) in RPBE. On average rev-vdW-DF2 put the 7 from the gas 0.56 eV (77%) too low, the 5 splittings on the surface 0.29 eV (31%) too low and the 3 recombinations 0.28 eV (22%) too high. In rev-vdW-DF2, 29 differences between them of over 0.2 eV (0.87 on average) were 58% off, and 86% had the right sign. So rev-vdW-DF2 missed our pass mark (0.2 eV and 25%, with differences under 50% off and 85% right in sign). RPBE met it. Trends between faces are barely tested. No measured case had a halogen, a precursor or a large ligand, or was on Mo or a silicide.", "A random 162 steps were searched again on PET-MAD alone, about three times as hard and from another seed. In rev-vdW-DF2 its top was over 0.1 eV lower (about 14% of a typical barrier) in 24, and that much higher in 11. Only 10 of the lower ones were converged saddles that lead to the products, and those were at most 0.5 eV lower.", "As a test of the program alone, VASP made r²SCAN+rVV10 single points on the same structures for 1099 steps of smaller fragments without spin. Its barriers differed from our DFT code's by a mean 0.004 eV (0.6% of their mean size), and by at most 0.03."], "outcome": "The top is a saddle that was converged on DFT's forces, with a negative curvature along its mode. DFT relaxations from its two sides gave the structures before and after it. Those could stop at 0.05 eV/Å, so either may be a shelf and no true minimum.", "top_above_the_reactants_eV": {"rev-vdW-DF2": 0.86, "r²SCAN+rVV10": 1.0, "optB88-vdW": 0.82, "RPBE": 0.49, "range": "0.51 eV, 64% of their mean size (0.18 eV without RPBE)"}, "reaction_energy_eV": {"rev-vdW-DF2": -0.85, "r²SCAN+rVV10": -0.93, "optB88-vdW": -0.82, "RPBE": -0.89, "range": "0.11 eV, 13% of their mean size (0.11 eV without RPBE)", "signs": "agree"}, "rates": {"about": "By transition-state theory, at kT/h over the highest in free energy of the top and the two sides, with no tunnelling, diffusion or count of equivalent paths. Where two fragments meet, a constant is per site, and is to be multiplied by both coverages. The adsorbate's atoms vibrate harmonically on a rigid slab, with imaginary modes and those under 50 cm⁻¹ raised to that, which understates the entropy of what is loosely bound.", "°C": [200, 300, 400], "forward": {"rev-vdW-DF2_zero_point_change_to_the_top_eV": -0.08, "rev-vdW-DF2_prefactor_over_the_top_at_300_°C_per_s": "5.8e+13", "log10_rate_constant_per_s": {"rev-vdW-DF2": [5.3, 6.9, 8.0], "r²SCAN+rVV10": [3.8, 5.6, 6.9], "optB88-vdW": [5.7, 7.2, 8.3], "RPBE": [9.2, 10.1, 10.7], "range": [5.4, 4.5, 3.8], "range_without_RPBE": [1.9, 1.6, 1.4]}}, "backward": {"rev-vdW-DF2_zero_point_change_to_the_top_eV": -0.04, "rev-vdW-DF2_prefactor_over_the_top_at_300_°C_per_s": "4.7e+13", "log10_rate_constant_per_s": {"rev-vdW-DF2": [-4.2, -1.0, 1.2], "r²SCAN+rVV10": [-6.7, -3.0, -0.5], "optB88-vdW": [-3.5, -0.5, 1.7], "RPBE": [-0.8, 1.8, 3.6], "range": [5.9, 4.8, 4.1], "range_without_RPBE": [3.2, 2.5, 2.2]}}}, "in_rev-vdW-DF2": {"apart": {"CC(O)CHCO*": "C to 4 Ru; C to 2 Ru (×2); O to 2 Ru (×2); C to 1 Ru", "C*": "C to 5 Ru", "OCCHCO*": "O to 1 Ru; C to 3 Ru; C to 1 Ru; C to 2 Ru; O to 2 Ru"}, "along_the_path": {"before": {"eV_against_the_top_on_the_structures_mesh": -0.42, "parting_C1–C2_Å": 1.52, "bonded": "C to 4 Ru; C to 1 Ru (×2); C to 3 Ru; O to 1 Ru"}, "top": {"eV_against_the_top_on_the_structures_mesh": 0.0, "parting_C1–C2_Å": 1.96, "bonded": "C to 4 Ru; C to 1 Ru (×2); C to 3 Ru; O to 1 Ru"}, "after": {"eV_against_the_top_on_the_structures_mesh": -1.36, "parting_C1–C2_Å": 3.04, "bonded": "C to 5 Ru; C to 3 Ru (×2); O to 1 Ru (×2); C to 1 Ru"}}, "at_the_top": {"bonds_to_the_slab_Å": {"C1–Ru(s)": [2.02, 2.07, 2.11, 2.13], "C2–Ru(s)": [2.29], "C4–Ru(s)": [2.28], "C6–Ru(s)": [2.05, 2.34, 2.36], "O7–Ru(s)": [2.06]}, "own_bonds_Å": {"C2–O3": 1.21, "C2–C4": 1.47, "C4–H5": 1.1, "C4–C6": 1.43, "C6–O7": 1.3}, "bader_charge_e": -1.38, "bader_charges_e": {"C1": -0.67, "C2": 0.91, "O3": -1.06, "C4": -0.11, "H5": 0.09, "C6": 0.47, "O7": -1.01}, "work_function_eV": {"clean": 5.2, "with_it": 5.46}, "d_band_centre_of_the_bonded_atoms_when_clean_eV": -1.38, "largest_move_of_a_slab_atom_Å": 0.14, "wavenumbers_cm-1": "417i 101 119 175 220 261 350 372 450 474 486 496 523 580 820 989 1087 1190 1357 1687 3028", "structure_Å": "C1 0.00 0.00 0.69; C2 1.27 -0.77 1.97; O3 0.90 -1.66 2.69; C4 2.41 0.14 2.11; H5 3.03 0.01 3.01; C6 2.29 1.43 1.51; O7 2.84 2.52 1.98; Ru(s) 1.25 1.45 -0.25; Ru(s) 1.22 -1.32 -0.25; Ru(s) -1.42 1.42 0.04; Ru(s) -1.46 -1.31 0.02; Ru(s) 3.50 -0.01 0.11; Ru(s) 3.51 2.84 0.06"}}, "run_times": ["a search for a fragment's poses with the learned potential PET-MAD (63 atoms): 437 s on 16 vCPUs (AMD EPYC).", "a search for a step's saddles with the learned potential PET-MAD (63 atoms): 455 s on 16 vCPUs (AMD EPYC).", "rev-vdW-DF2 search for a saddle and its ends in our DFT code, with the learned potential PET-MAD choosing the steps (63 atoms): 1,146 s on 16 vCPUs (Intel Xeon).", "rev-vdW-DF2 relaxation of a slab in our DFT code (56 atoms): 27 s on 16 vCPUs (AMD EPYC).", "rev-vdW-DF2 single point on a slab in our DFT code, with a search for lower electronic states, 3 runs (56 to 63 atoms): 19 to 218 s each on 16 vCPUs (AMD EPYC).", "r²SCAN+rVV10 single point on a slab in our DFT code, with a search for lower electronic states, 2 runs (56 to 63 atoms): 134 to 161 s each on 16 vCPUs (AMD EPYC).", "optB88-vdW single point on a slab in our DFT code, with a search for lower electronic states, 2 runs (56 to 63 atoms): 45 to 49 s each on 16 vCPUs (AMD EPYC, Intel Xeon).", "RPBE single point on a slab in our DFT code, with a search for lower electronic states, 2 runs (56 to 63 atoms): 65 to 118 s each on 16 vCPUs (Intel Xeon).", "searches for saddles and their ends with a learned potential, and not DFT (63 atoms): 16 s on one shared H100.", "rev-vdW-DF2 force constants of an adsorbate by finite differences in our DFT code, 2 runs (63 atoms): 612 to 759 s each on 16 vCPUs (Intel Xeon)."]}